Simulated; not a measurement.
{"formula": "Cu5AuAl2", "space_group": "Pbam", "property": "relaxed structure and formation energy", "method": {"name": "r²SCAN", "program": "dft", "known_error": "On alloys and other crystals with few anions or none in our tests, it missed measured formation enthalpies by 0.05 eV per atom and volumes by 1.5% on average. Its competing phases and elements may have used any of our builds. Put on one zero, their energies agreed within 0.13 meV per atom in nine of ten, but about one magnetic run in fifty ended in another state."}, "notes": ["A learned potential took the relaxation's first steps, and DFT finished it. No distortion of lower symmetry was looked for, except any that an order of spins or orbitals brings, so the crystal may be unstable against one.", "The values with spin–orbit coupling rest on a further run, with no atom moved. All the others leave it out.", "The hull is built from a list of measured and predicted phases of these elements, in the same method. Most of those were relaxed by a learned potential and then loosely by DFT, which in a few left the potential's cell as it was.", "In our tests the cohesive energies of 22 transition metals missed by 0.4 eV per atom on average, and a compound carries its elements' errors in proportion.", "The states at the Fermi level are averaged over about 0.1 eV.", "A label such as Cu1 counts that element's sites, in the structure's order.", "The formation energy is relative to fcc Cu, fcc Au and fcc Al.", "Our list of phases has no other structure of this formula, so none was compared."], "values": {"formation_energy_eV_per_atom": -0.201, "energy_above_hull_meV_per_atom": 21, "cohesive_energy_eV_per_atom": 3.96, "band_gap_eV": 0.0, "states_at_fermi_level_per_eV_per_atom": 0.29, "unenhanced_sommerfeld_coefficient_mJ_per_K2_per_mol_of_atoms": 0.68, "density_g_per_cm3": 9.15, "volume_Å3_per_atom": 12.9, "magnetic_order": "none", "formation_energy_with_spin_orbit_eV_per_atom": -0.21, "band_gap_with_spin_orbit_eV": 0.0, "states_at_fermi_level_with_spin_orbit_per_eV_per_atom": 0.29, "dimensions_of_bonding": 3, "is_polar": false, "nearest_neighbours_Å": {"Cu–Cu": 2.54, "Cu–Al": 2.55, "Cu–Au": 2.65}, "neighbours": {"Cu1": "6 Cu (2 at 2.61 and 4 at 2.63 Å), 4 Al at 2.63 Å and 2 Au at 2.65 Å [cuboctahedron]", "Cu2": "7 Cu at 2.54 to 2.65 Å, 4 Al (2 at 2.57 and 2 at 2.64 Å) and 1 Au at 2.69 Å [cuboctahedron]", "Cu3": "6 Cu (2 at 2.54, 2 at 2.63 and 2 at 2.64 Å), 4 Al (1 at 2.55, 1 at 2.56 and 2 at 2.75 Å) and 2 Au at 2.69 Å [cuboctahedron]", "Au": "8 Cu (2 at 2.65 and 6 at 2.69 Å) and 4 Al at 2.66 Å [cuboctahedron]", "Al": "10 Cu at 2.55 to 2.75 Å and 2 Au at 2.66 Å [cuboctahedron]"}, "shortest_distances_of_other_pairs_Å": {"Au–Au": 3.67, "Al–Al": 3.67}, "lowest_mixture_of_other_formulas": [{"formula": "Cu3Al", "space_group": "Pmmn", "share_of_atoms": 0.5, "formation_energy_eV_per_atom": -0.199, "structure_is_from": "the Materials Project"}, {"formula": "Cu2AuAl", "space_group": "Pmmn", "share_of_atoms": 0.5, "formation_energy_eV_per_atom": -0.245, "structure_is_by_analogy": true}], "energy_above_that_mixture_meV_per_atom": 21}, "structure": {"cell": {"a": 5.305, "b": 10.6, "c": 3.669}, "sites": [["Cu", "2a", 0, 0, 0], ["Cu", "4g", 0, 0.2464, 0], ["Cu", "4h", 0.2382, 0.869, 0.5], ["Au", "2c", 0, 0.5, 0], ["Al", "4h", 0.2437, 0.1286, 0.5]], "relaxed_in": "r²SCAN", "before_relaxation": {"source": "a calculated one from the Alexandria database", "space_group": "Pbam", "cell": {"a": 5.38, "b": 10.638, "c": 3.729}, "sites": [["Cu", "2a", 0, 0, 0], ["Cu", "4g", 0.0024, 0.2461, 0], ["Cu", "4h", 0.2365, 0.8693, 0.5], ["Au", "2c", 0, 0.5, 0], ["Al", "4h", 0.2443, 0.1278, 0.5]]}}, "notes_on_the_results": {"notes": ["The relaxed crystal is itself among the listed phases, one from Alexandria.", "No lower state came from starting with parallel spins."]}, "run_times": {"relaxation_and_ground_state": ["The learned potential PET-MAD, first guess at the structure, which DFT may not use (16 atoms): 13 s on 4 vCPUs (AMD EPYC).", "r²SCAN single point, 2 runs (16 atoms): 18 s (160 k-points, light settings) and 33 s (48 k-points, spin-polarised) on 4 vCPUs (Intel Xeon).", "r²SCAN single point, 3 runs (16 atoms): from 8 s (420 k-points) to 22 s (160 k-points, spin-polarised, light settings) on 16 vCPUs, summing to 39 s.", "r²SCAN relaxation, 2 runs (16 atoms): 35 s (180 k-points, 13 steps) and 89 s (420 k-points, 9 steps) on 16 vCPUs (Intel Xeon).", "r²SCAN single point with band energies (16 atoms, 216 k-points, bands at 203 k-points): 18 s on 16 vCPUs (AMD EPYC).", "r²SCAN single point with density of states (16 atoms, 96 k-points, 768-point k-mesh for the density of states): 13 s on 16 vCPUs (AMD EPYC).", "r²SCAN+SOC single point with density of states (16 atoms, 96 k-points, 768-point k-mesh for the density of states): 44 s on 16 vCPUs (AMD EPYC).", "Together these used 68 vCPU-minutes."]}}